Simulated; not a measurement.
{"formula": "C21H28N2O6", "space_group": "P1", "property": "spin–orbit splittings at the band edges", "method": {"name": "r²SCAN with spin–orbit coupling", "program": "dft", "known_error": "In our tests on 11 semiconductors with no atom heavier than tellurium, r²SCAN's split-off energies were typically 5% under the measured ones (in Carrier and Wei, arXiv:cond-mat/0403409), while its gaps are usually too narrow, and its spin splittings have had only one test against measurement (Sakano et al., arXiv:1205.3005)."}, "notes": ["The bands, and so the gap, were made self-consistent with spin–orbit coupling, with no atom moved.", "Coordinates of k are in the reciprocal axes of the conventional cell.", "The remaining notes are on the crystal's structure and ground state.", "In a crystal of molecules, the gap in r²SCAN+rVV10 was typically 35 to 45% narrower than by G₀W₀ in our tests."], "structure": {"cell": {"a": 4.659, "b": 9.206, "c": 12.488, "alpha": 70.47, "beta": 79.58, "gamma": 74.14}, "sites": [["C", "1a", 0, 0, 0], ["C", "1a", 0.013, 0.5875, 0.7993], ["C", "1a", 0.0076, 0.0421, 0.2799], ["C", "1a", 0.1101, 0.8121, 0.8493], ["C", "1a", 0.1246, 0.9867, 0.8028], ["C", "1a", 0.215, 0.0364, 0.8943], ["C", "1a", 0.2854, 0.4094, 0.4813], ["C", "1a", 0.3161, 0.5638, 0.4273], ["C", "1a", 0.4141, 0.4181, 0.1478], ["C", "1a", 0.453, 0.6321, 0.4814], ["C", "1a", 0.5135, 0.3899, 0.6346], ["C", "1a", 0.5601, 0.5439, 0.5874], ["C", "1a", 0.647, 0.4339, 0.054], ["C", "1a", 0.7075, 0.6112, 0.6464], ["C", "1a", 0.7973, 0.7882, 0.1482], ["C", "1a", 0.8126, 0.0145, 0.3932], ["C", "1a", 0.8505, 0.5271, 0.7403], ["C", "1a", 0.8944, 1.0019, 0.1902], ["C", "1a", 0.9284, 0.0623, 0.4798], ["C", "1a", 0.9976, 0.7622, 0.7643], ["C", "1a", 1.0033, 0.8241, 0.0386], ["H", "1a", 0.0236, 0.1659, 0.2469], ["H", "1a", 0.1339, 0.7944, 0.6825], ["H", "1a", 0.1576, -0.004, 0.4965], ["H", "1a", 0.1814, 0.3526, 0.4404], ["H", "1a", 0.2366, 0.9701, 0.2915], ["H", "1a", 0.2333, 0.7557, 0.0556], ["H", "1a", 0.2173, 0.2473, 0.9054], ["H", "1a", 0.2309, 0.6289, 0.3453], ["H", "1a", 0.3349, 0.7393, 0.8699], ["H", "1a", 0.3285, 0.1194, 0.6673], ["H", "1a", 0.4414, 0.9661, 0.9147], ["H", "1a", 0.4816, 0.7522, 0.4415], ["H", "1a", 0.5488, 0.4556, 0.9753], ["H", "1a", 0.5792, 0.3179, 0.7185], ["H", "1a", 0.5651, 0.8515, 0.1324], ["H", "1a", 0.5822, 0.0821, 0.379], ["H", "1a", 0.7451, 0.5327, 0.0454], ["H", "1a", 0.7, 0.7372, 0.6094], ["H", "1a", 0.6636, 0.0696, 0.1721], ["H", "1a", 0.7885, 0.0427, 0.5609], ["H", "1a", 0.826, 0.3264, 0.0674], ["H", "1a", 0.7689, 0.8309, 0.7482], ["H", "1a", 0.7705, 0.069, 0.9814], ["H", "1a", 0.811, 0.6615, 0.1863], ["H", "1a", 0.8064, 0.8892, 0.4262], ["H", "1a", 0.8694, 0.4006, 0.7751], ["H", "1a", 0.9299, 0.188, 0.4478], ["H", "1a", 0.8989, 0.0583, 0.7813], ["O", "1a", 0.0877, 0.0404, 0.0879], ["O", "1a", 0.1634, 0.4941, 0.8765], ["O", "1a", 0.2132, 0.1989, 0.8479], ["O", "1a", 0.3323, 0.0057, 0.7046], ["O", "1a", 0.9077, 0.786, 0.9519], ["O", "1a", 0.8976, 0.8389, 0.2287], ["N", "1a", 0.2234, 0.4066, 0.2214], ["N", "1a", 0.3787, 0.324, 0.584]], "relaxed_in": "r²SCAN+rVV10", "starting_structure": "a measured one from the Crystallography Open Database"}, "values": {"r²SCAN_gap_without_the_coupling_eV": 2.74, "r²SCAN_gap_with_the_coupling_eV": 2.74, "valence_top_at": "near k = (0.5, 0.2, 0.39)", "conduction_bottom_at": "zone-boundary point k = (0, 0, 0.5)", "valence_spin_splitting_meV": 0, "valence_spin_splitting_coefficient_α_eV_Å": "under 0.05", "conduction_spin_splitting_meV": 0, "conduction_spin_splitting_coefficient_α_eV_Å": "under 0.05"}, "ground_state": {"method": "r²SCAN+rVV10", "program": "dft", "energy_above_hull_meV_per_atom": 205, "magnetic_order": "none"}, "notes_on_the_results": {"notes": ["Without the coupling, neither edge is a threefold level that lies clear of the other bands, so no split-off energy is given.", "Spins at the valence edge: the band's two branches lie within 1 meV of each other. Near the zone-boundary point k = (0.5, 0, 0.5) they have no splitting that is linear in k, or one with a coefficient under 0.05 eV Å.", "Spins at the conduction edge: the band's two branches lie within 1 meV of each other. Near the zone-boundary point k = (0, 0, 0.5) they have no splitting that is linear in k, or one with a coefficient under 0.05 eV Å.", "The remaining notes are on the crystal's structure and ground state.", "Its volume ends 7% smaller than in the measured structure from which it began. The calculation leaves out thermal and zero-point expansion."]}, "run_times": {"this_property": ["r²SCAN single point, 2 runs (57 atoms): 8 s (24 k-points) and 25 s (96 k-points) on 16 vCPUs (AMD EPYC).", "r²SCAN single point with band energies, 3 runs (57 atoms, 24 k-points): from 20 s (bands at 67 k-points) to 39 s (bands at 126 k-points) on 16 vCPUs, summing to 87 s.", "r²SCAN+SOC single point with band energies (57 atoms, 24 k-points, with a search for the band edges over many further k-points): 79 s on 16 vCPUs (AMD EPYC).", "Together these used 53 vCPU-minutes."]}}